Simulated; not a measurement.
{"formula": "Ba2MgB2S6", "space_group": "R-3m", "property": "band gap under pressure", "method": {"name": "r²SCAN, from cells of slightly less and more volume with the shape and atoms relaxed, at 0 K", "program": "dft", "known_error": "In our tests of r²SCAN on nine mostly stiff crystals without moments, the gap's dE/d ln V was on average 1.0 eV from the measured one and its dE/dP 7 meV per GPa, though a soft crystal's error per GPa can be many times that."}, "caution": "Some of these results are doubtful; see the notes after them.", "values": {"gap_slope_with_pressure_meV_per_GPa": -65.5, "gap_slope_with_log_volume_eV": 2.6, "least_direct_gap_slope_with_log_volume_eV": 2.6, "hydrostatic_bulk_modulus_GPa": 39.6}, "structure": {"cell": {"a": 6.543, "c": 20.086}, "sites": [["Ba", "6c", 0, 0, 0.2274], ["Mg", "3a", 0, 0, 0], ["B", "6c", 0, 0, 0.4139], ["S", "18h", 0.1603, 0.8397, 0.5828]], "relaxed_in": "r²SCAN", "starting_structure": "a calculated one from the Open Quantum Materials Database"}, "ground_state": {"method": "r²SCAN", "program": "dft", "energy_above_hull_meV_per_atom": 73, "band_gap_eV": 1.08, "magnetic_order": "none"}, "notes_on_the_results": {"notes": ["With 2% less and more volume (steps of 0.02 in ln V), and the shape and atoms relaxed, the pressure changes by +0.83 and −0.76 GPa, which is a bulk modulus of 39.6 GPa. Each 1% of volume changes a by 0.15% and c by 0.71%.", "The r²SCAN gap changes by −55 meV when squeezed and by +49 meV when stretched, so dE/d ln V is 2.60 eV and dE/dP is −65.5 meV per GPa.", "The gap stays direct, so the least direct gap has nearly the same slope.", "A small strain leads to a lower energy, so the structure may be unstable, and these results are for it with its symmetry kept.", "The remaining notes are on the crystal's structure and ground state.", "At its size, the gap in r²SCAN is typically 20 to 40% too narrow, by our tests, and can be under half the real one."]}, "run_times": {"this_property": ["r²SCAN relaxation in a fixed cell, 5 runs (11 atoms, 196 k-points): from 8 s (1 step) to 14 s (4 steps) on 16 vCPUs (Intel Xeon), summing to 57 s.", "r²SCAN single point with band energies, 3 runs (11 atoms, 50 k-points, bands at 26 k-points): 12 to 18 s each on 4 vCPUs (Intel Xeon), summing to 42 s.", "Together these used 18 vCPU-minutes."]}}